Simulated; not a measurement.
{"formula": "Zn2TeSe", "space_group": "P-4m2", "property": "band gap under pressure", "method": {"name": "r²SCAN+rVV10, from cells of slightly less and more volume with the shape and atoms relaxed, at 0 K", "program": "dft", "known_error": "In our tests of r²SCAN on nine mostly stiff crystals without moments, the gap's dE/d ln V was on average 1.0 eV from the measured one and its dE/dP 7 meV per GPa, though a soft crystal's error per GPa can be many times that."}, "notes": ["The slopes leave out spin–orbit coupling, which can change them.", "The remaining notes are on the crystal's structure and ground state.", "The gap in r²SCAN+rVV10 is typically 20 to 30% too narrow, by our tests.", "With spin–orbit coupling a gap in r²SCAN+rVV10 is usually too narrow, so it needn't be nearer the real one than the gap without."], "caution": "The crystal's structure or ground state is in some doubt; see the notes after the results.", "values": {"gap_slope_with_pressure_meV_per_GPa": 44.5, "gap_slope_with_log_volume_eV": -2.63, "least_direct_gap_slope_with_log_volume_eV": -2.63, "hydrostatic_bulk_modulus_GPa": 59.2}, "measured": ["Measured on ZnSe0.5Te0.5 (alloy, F-43m): pressure slope of the gap 76 meV/GPa."], "structure": {"cell": {"a": 4.152, "c": 5.847}, "sites": [["Zn", "2g", 0, 0.5, 0.2686], ["Te", "1a", 0, 0, 0], ["Se", "1c", 0.5, 0.5, 0.5]], "relaxed_in": "r²SCAN+rVV10", "starting_structure": "an ordered model of a disordered alloy, made by putting other elements into a structure from the Materials Project or the Crystallography Open Database and relaxing it with the learned potential PET-OMat"}, "ground_state": {"method": "r²SCAN+rVV10", "program": "dft", "energy_above_hull_meV_per_atom": 25, "band_gap_eV": 1.47, "band_gap_with_spin_orbit_eV": 1.24, "magnetic_order": "none"}, "notes_on_the_results": {"notes": ["With 2% less and more volume (steps of 0.02 in ln V), and the shape and atoms relaxed, the pressure changes by +1.24 and −1.13 GPa, which is a bulk modulus of 59.2 GPa. Each 1% of volume changes a by 0.33% and c by 0.34%.", "The r²SCAN+rVV10 gap changes by +50 meV when squeezed and by −55 meV when stretched, so dE/d ln V is −2.63 eV and dE/dP is 44.5 meV per GPa.", "The gap stays direct, so the least direct gap has nearly the same slope.", "The remaining notes are on the crystal's structure and ground state.", "Another structure of this formula, one from Alexandria in space group I-42d, lies 11 meV per atom below the crystal."]}, "run_times": {"this_property": ["r²SCAN+rVV10 relaxation in a fixed cell, 5 runs (4 atoms, 392 k-points): from 8 s (1 step) to 14 s (2 steps) on 4 vCPUs (Intel Xeon), summing to 55 s.", "r²SCAN+rVV10 single point with band energies, 3 runs (4 atoms, 96 k-points, bands at 64 k-points): 8 to 10 s each on 4 vCPUs (AMD EPYC), summing to 27 s.", "Together these used 5.5 vCPU-minutes."]}}